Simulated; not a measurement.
{"formula": "Tl2PbTcBr8", "space_group": "P2/m", "property": "magnetic ground state among collinear orders", "method": {"name": "r²SCAN+rVV10", "program": "dft", "known_error": "On insulators without a U in our tests, it told rightly whether a magnet has a net moment or is an antiferromagnet in 124 of 135, missed measured ordered moments by 0.4 μB on average, and gave an order to 9 of 22 that really have none. Its competing phases and elements may have used any of our builds. Put on one zero, their energies agreed within 0.13 meV per atom in nine of ten, but about one magnetic run in fifty ended in another state."}, "notes": ["The moments are spins alone, and a site's is that within a sphere whose radius is about 0.4 of its atom's shortest bond. That holds only a third to three quarters of a 4d or 5d ion's spin.", "A label such as Br2 counts that element's sites, in the structure's order.", "The values with spin–orbit coupling rest on a further run, with no atom moved and the spins started along c. All the others leave it out.", "Without a U, the gap in r²SCAN+rVV10 of a compound with moments on an open d shell can be several times too narrow."], "caution": "Some of these results are doubtful; see the notes after them.", "structure": {"cell": {"a": 6.267, "b": 8.462, "c": 7.786, "beta": 87.39}, "sites": [["Tl", "2i", 0, 0.2681, 0], ["Pb", "1g", 0.5, 0, 0.5], ["Tc", "1h", 0.5, 0.5, 0.5], ["Br", "2m", 0.2294, 0, 0.1943], ["Br", "2n", 0.3228, 0.5, 0.2198], ["Br", "4o", 0.2455, 0.2893, 0.6159]], "relaxed_in": "r²SCAN+rVV10", "starting_structure": "a calculated one from the Alexandria database"}, "values": {"magnetic_order": "antiferromagnetic", "kind_of_order_is_decided_in_this_method": true, "net_moment_μB_per_formula_unit": 0.0, "site_moments_μB": {"Tc": [2.1, -2.1], "Br2": [0.05, -0.05]}, "with_spin_orbit": {"sizes_of_spin_moments_μB": {"Tc": 2.09}}, "without_it_on_the_same_k_points": {"sizes_of_spin_moments_μB": {"Tc": 2.1}}, "list_of_orders": [{"order": "the ground state's order (spins opposed in all of the Tc–Tc pairs at 6.30 Å, all at 7.77 Å and all at 8.46 Å)", "energy_meV_per_magnetic_atom": -24}, {"order": "spins opposed in all of the Tc–Tc pairs at 6.30 Å, none at 7.77 Å and all at 8.46 Å", "energy_meV_per_magnetic_atom": -22}, {"order": "spins opposed in none of the Tc–Tc pairs at 6.30 Å, all at 7.77 Å and all at 8.46 Å", "energy_meV_per_magnetic_atom": -17.2}, {"order": "spins opposed in none of the Tc–Tc pairs at 6.30 Å, none at 7.77 Å and all at 8.46 Å", "energy_meV_per_magnetic_atom": -13.1}, {"order": "parallel spins", "energy_meV_per_magnetic_atom": 0}]}, "ground_state": {"method": "r²SCAN+rVV10", "program": "dft", "energy_above_hull_meV_per_atom": 107}, "notes_on_the_results": {"notes": ["By their coarse meshes of k-points, the list's energies can be several meV off.", "Spins are opposed in all of the Tc–Tc pairs at 6.27 Å and in all at 7.79 Å. The spins form alternating (111) layers, 4.3 Å apart. With its spins parallel, the net moment is 3.00 μB per formula unit, which counts the spin outside the spheres too.", "This is the lowest state found from 13 collinear starts. The list's distances and energies, per Tc, are from rougher runs with fewer k-points, on the structure relaxed from parallel spins. With the two compared states relaxed and with the full k-points, this state lies 22 meV per Tc below parallel spins. The list leaves out further states, from −11.5 up."]}}